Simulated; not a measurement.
{"formula": "Li4Ba3Bi4", "space_group": "Immm", "property": "Bader charges", "method": {"name": "r²SCAN+rVV10, with Bader's analysis of the density", "program": "our DFT code", "known_error": "In our tests on over 100 crystals, our DFT code's and VASP's mean charges of an element differed by 0.01 e in the median, and by about 0.3 e at most, in perchlorates, where our DFT code's match a calculation with all the electrons."}, "notes": ["Sites are numbered by element in the order of the structure's list, and are given only where an element's atoms differ by 0.05 e or more.", "A Bader charge is not an oxidation state: in a salt it's usually smaller, and in an alloy it also counts how the atoms share the space.", "Our own script averages the atoms' charges, and gives any maximum of the density on a bond between two like atoms of a non-metal or metalloid to those atoms.", "Electrons between the atoms, as in an electride, count as an atom's unless the density has a maximum there.", "The values leave out spin–orbit coupling."], "values": {"mean_charges_e": {"Li": 0.86, "Ba": 1.22, "Bi": -1.78}, "charges_of_unlike_sites_e": {"Bi1": -1.38, "Bi2": -2.18}, "mean_basin_volumes_Å3": {"Li": 4.4, "Ba": 29.9, "Bi": 56.0}}, "structure": {"cell": {"a": 5.087, "b": 7.79, "c": 16.713}, "sites": [["Li", "8l", 0, 0.3075, 0.3248], ["Ba", "2a", 0, 0, 0], ["Ba", "4j", 0.5, 0, 0.3688], ["Bi", "4h", 0, 0.1929, 0.5], ["Bi", "4i", 0, 0, 0.2137]], "relaxed_in": "r²SCAN+rVV10", "starting_structure": "a calculated one from the Materials Project"}, "ground_state": {"method": "r²SCAN+rVV10", "program": "our DFT code", "energy_above_hull_meV_per_atom": 0, "magnetic_order": "none"}, "run_times": {"this_property": ["Our DFT code, r²SCAN+rVV10 single point with Bader charges (11 atoms, 320 k-points): 16 s on 16 vCPUs (AMD EPYC)."]}}